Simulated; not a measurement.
{"formula": "Li4Fe3V3Sb2O16", "space_group": "P1", "property": "relaxed structure and formation energy", "method": {"name": "r²SCAN+U (U = 2.5 eV on Fe and 1 eV on V)", "program": "dft", "known_error": "On oxides and halides with a U in our tests, it missed measured formation enthalpies by 0.03 eV per atom and volumes by 1% on average. Its competing phases and elements may have used any of our builds. Put on one zero, their energies agreed within 0.13 meV per atom in nine of ten, but about one magnetic run in fifty ended in another state."}, "notes": ["A learned potential took the relaxation's first steps, and DFT finished it. No distortion of lower symmetry was looked for, except any that an order of spins or orbitals brings, so the crystal may be unstable against one.", "The values with spin–orbit coupling rest on a further run, with no atom moved and the spins started along c. All the others leave it out.", "The hull is built from a list of measured and predicted phases of these elements, in the same method. Most of those were relaxed by a learned potential and then loosely by DFT, which in a few left the potential's cell as it was.", "The energies of the metals with a U, and of O₂, F₂ and Cl₂, each have a shift that is fitted to measured formation enthalpies.", "A label such as Li1 counts that element's sites, in the structure's order.", "Our list of phases has no other structure of this formula, so none was compared.", "In our tests on oxides, the gap in r²SCAN with a U missed measured ones by 0.5 eV on average, and was about as often too wide as too narrow.", "r²SCAN+U can choose the wrong magnetic order, or give one to a crystal that really has none."], "caution": "Some of these results are doubtful; see the notes after them.", "values": {"formation_energy_eV_per_atom": -2.092, "energy_above_hull_meV_per_atom": 23, "band_gap_eV": 0.77, "gap_is_direct": false, "least_direct_gap_eV": 0.93, "density_g_per_cm3": 4.82, "volume_Å3_per_atom": 10.43, "magnetic_order": "ferrimagnetic", "kind_of_order_is_decided_in_this_method": true, "net_moment_μB_per_formula_unit": 9.0, "formation_energy_with_spin_orbit_eV_per_atom": -2.089, "band_gap_with_spin_orbit_eV": 0.77, "dimensions_of_bonding": 3, "is_polar": true, "nearest_neighbours_Å": {"Li–O": 1.8, "V–O": 1.93, "Fe–O": 1.94, "Sb–O": 1.98}, "neighbours": {"Li1 and Li2": "4 O at 1.80 to 2.01 Å [LiO₄ tetrahedron, uneven bonds, angles 96 to 122°]", "Li3 and Li4": "4 O at 1.95 to 1.98 Å [LiO₄ tetrahedron, angles 105 to 114°]", "Fe1, Fe2 and Fe3": "6 O at 1.94 to 2.11 Å [FeO₆ octahedron, angles 79 to 98°]", "V1, V2 and V3": "6 O at 1.93 to 2.11 Å [VO₆ octahedron, angles 80 to 98°]", "Sb1 and Sb2": "6 O at 1.98 to 2.05 Å [SbO₆ octahedron, angles 80 to 96°]", "O1 and O12": "1 Li at 1.80 to 1.95 Å, 1 V at 1.93 Å and 2 Fe at 1.94 to 1.98 Å", "O2 and O6": "1 Li at 1.80 to 1.96 Å, 2 V at 1.94 to 1.95 Å and 1 Fe at 1.97 to 1.98 Å", "O3 and O7": "1 Li at 1.97 to 1.98 Å, 2 V at 1.98 to 2.10 Å and 1 Sb at 1.99 to 2.05 Å", "O4, O5, O8, O9, O10, O11, O14 and O15": "1 Li at 1.96 to 2.00 Å, 1 Sb at 1.98 to 2.05 Å, 1 Fe at 2.04 to 2.11 Å and 1 V at 1.97 to 2.11 Å", "O13 and O16": "1 Sb at 1.98 to 2.04 Å, 1 Li at 1.97 to 2.01 Å and 2 Fe at 2.05 to 2.07 Å"}, "shortest_distances_of_other_pairs_Å": {"Li–Fe": 2.78, "Li–V": 2.79, "Fe–V": 2.84, "V–V": 2.85, "Fe–Fe": 2.9, "V–Sb": 3.1, "Fe–Sb": 3.12, "Li–Sb": 3.38, "Li–Li": 3.48}, "lowest_mixture_of_other_formulas": [{"formula": "Li3VO4", "space_group": "Pmn2_1", "share_of_atoms": 0.338, "formation_energy_eV_per_atom": -2.5, "structure_is_from": "the Materials Project"}, {"formula": "VSbO4", "space_group": "I4_1md", "share_of_atoms": 0.253, "formation_energy_eV_per_atom": -2.094, "structure_is_from": "the Materials Project"}, {"formula": "LiFe5O8", "space_group": "P4_332", "share_of_atoms": 0.227, "formation_energy_eV_per_atom": -1.789, "structure_is_from": "the Materials Project"}, {"formula": "FeSb2O4", "space_group": "P4_2/mbc", "share_of_atoms": 0.102, "formation_energy_eV_per_atom": -1.514, "structure_is_from": "the Materials Project"}, {"formula": "FeV2O4", "space_group": "Fddd", "share_of_atoms": 0.08, "formation_energy_eV_per_atom": -2.248}], "energy_above_that_mixture_meV_per_atom": 23}, "structure": {"cell": {"a": 5.907, "b": 5.912, "c": 9.651, "alpha": 90.01, "beta": 89.95, "gamma": 119.99}, "sites": [["Li", "1a", 0, 0, 0], ["Li", "1a", -0.0011, 0.0103, 0.5001], ["Li", "1a", 0.3278, 0.6698, 0.4139], ["Li", "1a", 0.6614, 0.3351, 0.9143], ["Fe", "1a", 0.6565, 0.8287, 0.7238], ["Fe", "1a", 0.8203, 0.6598, 0.2252], ["Fe", "1a", 0.8326, 0.1758, 0.223], ["V", "1a", 0.1689, 0.3519, 0.7256], ["V", "1a", 0.1706, 0.8354, 0.7256], ["V", "1a", 0.3439, 0.174, 0.2272], ["Sb", "1a", 0.3303, 0.6695, -0.0007], ["Sb", "1a", 0.6642, 0.3386, 0.4997], ["O", "1a", 0.0025, 0.0067, 0.3135], ["O", "1a", 0.0025, 0.0081, 0.8134], ["O", "1a", 0.0326, 0.5136, 0.8568], ["O", "1a", 0.1669, 0.3347, 0.1047], ["O", "1a", 0.1614, 0.8312, 0.1052], ["O", "1a", 0.3269, 0.671, 0.6168], ["O", "1a", 0.3298, 0.177, 0.6049], ["O", "1a", 0.4697, 0.9655, 0.8564], ["O", "1a", 0.4824, 0.5251, 0.8597], ["O", "1a", 0.5149, 0.4871, 0.3609], ["O", "1a", 0.5083, 0.0414, 0.3571], ["O", "1a", 0.6596, 0.3325, 0.1167], ["O", "1a", 0.6623, 0.8373, 0.1055], ["O", "1a", 0.8266, 0.1698, 0.6049], ["O", "1a", 0.8352, 0.674, 0.6045], ["O", "1a", 0.9585, 0.4827, 0.3577]], "relaxed_in": "r²SCAN+U (U = 2.5 eV on Fe and 1 eV on V)", "before_relaxation": {"source": "a calculated one from the Materials Project", "space_group": "P1", "cell": {"a": 6.004, "b": 6.009, "c": 9.777, "alpha": 90.51, "beta": 90.41, "gamma": 119.68}, "sites": [["Li", "1a", 0, 0, 0], ["Li", "1a", 0.0022, 0.0054, 0.4997], ["Li", "1a", 0.3191, 0.6581, 0.4102], ["Li", "1a", 0.6513, 0.3261, 0.9123], ["Fe", "1a", 0.6584, 0.8355, 0.7218], ["Fe", "1a", 0.8263, 0.6576, 0.2212], ["Fe", "1a", 0.8299, 0.1753, 0.222], ["V", "1a", 0.1685, 0.3481, 0.73], ["V", "1a", 0.1715, 0.8292, 0.7236], ["V", "1a", 0.3417, 0.1725, 0.2308], ["Sb", "1a", 0.3319, 0.6728, 0.001], ["Sb", "1a", 0.6689, 0.3376, 0.5002], ["O", "1a", 0.0198, 0.0217, 0.3109], ["O", "1a", 0.0206, 0.0252, 0.811], ["O", "1a", 0.0279, 0.508, 0.8568], ["O", "1a", 0.1644, 0.3391, 0.1075], ["O", "1a", 0.1646, 0.8365, 0.1047], ["O", "1a", 0.3031, 0.6323, 0.6165], ["O", "1a", 0.3367, 0.1733, 0.6069], ["O", "1a", 0.4598, 0.9587, 0.8586], ["O", "1a", 0.4642, 0.51, 0.8588], ["O", "1a", 0.501, 0.4668, 0.3591], ["O", "1a", 0.5055, 0.0344, 0.3559], ["O", "1a", 0.623, 0.3007, 0.1167], ["O", "1a", 0.6661, 0.8434, 0.1017], ["O", "1a", 0.8367, 0.1722, 0.6036], ["O", "1a", 0.8433, 0.6738, 0.5997], ["O", "1a", 0.9522, 0.4672, 0.3581]]}}, "notes_on_the_results": {"notes": ["The crystal's structure is within 0.1 Å of space group Cm.", "Through its 4 O, each Li shares edges with 0 to 2 Fe and 0 to 2 V, and corners with 1 to 5 Fe, 1 to 5 V and 3 Sb. Through its 6 O, Fe1 shares edges with 1 Li, 4 V and 1 Sb, and corners with 4 Li and 2 Sb. Through their 6 O, Fe2 and Fe3 each share edges with 1 Li, 2 Fe, 2 V and 1 Sb, and corners with 4 Li and 2 Sb. Through their 6 O, V1 and V2 each share edges with 1 Li, 2 Fe, 2 V and 1 Sb, and corners with 4 Li and 2 Sb. Through its 6 O, V3 shares edges with 1 Li, 4 Fe and 1 Sb, and corners with 4 Li and 2 Sb. Through its 6 O, Sb1 shares edges with 1 Fe and 2 V, and corners with 6 Li, 4 Fe and 2 V. Through its 6 O, Sb2 shares edges with 2 Fe and 1 V, and corners with 6 Li, 2 Fe and 4 V.", "The formation energy is relative to bcc Li, Fe's fitted energy, V's fitted energy, rhombohedral Sb and O₂'s fitted energy.", "Occupations of the d shells' natural orbitals, out of 1 for each spin, with U = 2.5 eV on Fe and 1 eV on V: Fe1, majority 1.00 × 3, 0.99 × 2 and minority 0.28, 0.24, 0.15, 0.09, 0.08; Fe2, majority 1.00 × 3, 0.99 × 2 and minority 0.29, 0.24, 0.13, 0.08, 0.07; Fe3, majority 1.00 × 3, 0.99 × 2 and minority 0.28, 0.24, 0.11, 0.08 × 2; V1, majority 0.98, 0.91, 0.29, 0.23, 0.18 and minority 0.24, 0.20, 0.11, 0.08, 0.07. Other sites are left out.", "The electrons with a U may settle in several states, and this is the lowest that a search found in this cell.", "The band gap is indirect, from the zone-boundary point k = (0.5, 0, 0) to Γ. Both edges of the gap belong to the minority spin. The least direct gap within one spin lies at the zone-boundary point k = (0, 0.5, 0). Here k is in the reciprocal axes of the conventional cell."]}, "run_times": {"relaxation_and_ground_state": ["The learned potential PET-OMat, first guess at the structure, which DFT may not use (28 atoms): 10 s on 4 vCPUs (AMD EPYC).", "r²SCAN+U single point, 108 runs: from 16 s (28 atoms, 24 k-points, spin-polarised, light settings) to 5.7 min (56 atoms, 84 k-points, spin-polarised) on 16 vCPUs (Intel Xeon), summing to 2.9 h.", "r²SCAN+U search for the lowest filling of the orbitals, 4 runs (28 atoms, 12 k-points, spin-polarised, light settings): 2.0 to 19 min each on 4 vCPUs (Intel Xeon), summing to 41 min.", "r²SCAN+U relaxation, 21 runs (spin-polarised): from 2.4 min (28 atoms, 168 k-points, 2 steps) to 20 min (56 atoms, 45 k-points, 24 steps) on 16 vCPUs (Intel Xeon), summing to 2.6 h.", "r²SCAN+U single point, 8 runs (spin-polarised, light settings): from 3.9 min to 29 min (both of those: 28 atoms, 108 k-points) on 16 vCPUs (Intel Xeon), summing to 94 min.", "r²SCAN+U single point with band energies, 4 runs (28 atoms, spin-polarised): from 43 s (60 k-points, bands at 17 k-points) to 3.0 min (168 k-points, bands at 267 k-points) on 16 vCPUs (Intel Xeon), summing to 6.7 min.", "r²SCAN+U+SOC single point with band energies (28 atoms, 60 k-points, bands at 17 k-points): 3.1 min on 16 vCPUs (Intel Xeon).", "Together these used 119 vCPU-hours."]}}